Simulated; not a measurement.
{"formula": "Sr2GeO4", "space_group": "Fddd", "property": "point defect", "of": {"defect": "interstitial O"}, "method": {"name": "HSE06 supercell at one k-point, with the atoms held where r²SCAN left them after a search in PBEsol, and corrected for its size", "program": "VASP 6.6.1, with our DFT code for the band gap and the permittivities, and pydefect 0.10.1 for the correction"}, "notes": ["Charges from +2 to −2 were calculated, in a supercell of 56 atoms whose images lie 10.5 Å apart. There, at one mean-value k-point, away from Γ, VASP relaxed 16 defect structures with PBEsol, and then, with r²SCAN, the best at each charge that the defect held. A relaxation stops, often at its first step in the second functional, once it is predicted to gain under 4 meV more in the first or 8 meV in the second, and that gain is counted. One that runs out of steps may have up to 50 meV left. The size correction (after Kumagai and Oba) uses a static permittivity of 7.5 to 9.4 by axis.", "Each charge's spin was chosen at a k-point that splits degenerate levels, and in PBEsol unless another came close there, so a higher one may be the true one. Only its likeliest places were calculated, so a lower one may have been missed. Only the nearest neighbours are listed, so longer bonds may be left out.", "The remaining notes are on the crystal's structure and ground state.", "The gap in r²SCAN is typically 20 to 30% too narrow, by our tests."], "caution": "Some of these results are doubtful; see the notes after them.", "values": {"host_band_gap_eV": 5.23, "stable_charges": [2, 1, 0, -1, -2], "transition_levels": [{"charges": "+2/+1", "above_valence_band_eV": 0.19, "below_conduction_band_eV": 5.04}, {"charges": "+1/0", "above_valence_band_eV": 0.91, "below_conduction_band_eV": 4.33}, {"charges": "0/-1", "above_valence_band_eV": 2.97, "below_conduction_band_eV": 2.26}, {"charges": "-1/-2", "above_valence_band_eV": 3.78, "below_conduction_band_eV": 1.46}]}, "structure": {"origin_choice": 2, "cell": {"a": 6.574, "b": 10.463, "c": 13.05}, "sites": [["Sr", "16f", 0.125, 0.439, 0.125], ["Ge", "8a", 0.125, 0.125, 0.125], ["O", "32h", 0.0327, 0.2689, 0.4441]], "relaxed_in": "r²SCAN", "starting_structure": "a calculated one from the Alexandria database"}, "ground_state": {"method": "r²SCAN", "program": "our DFT code", "energy_above_hull_meV_per_atom": 22, "magnetic_order": "none"}, "notes_on_the_results": {"notes": ["VASP then ran HSE06 on five of the defect's structures and on the perfect cell, with the atoms held. Those are the states that were stable in r²SCAN or might become so, and the hybrid hasn't tested any other charge. The valence-band top is the perfect cell's highest level, moved by r²SCAN's step from its k-point to the true top, and the gap of 5.2 eV is HSE06's by our DFT code.", "As the Fermi level rises through the gap, the defect's charge goes from +2 to +1, then 0, then −1, then −2. (+2/+1) lies 0.19 eV above the valence-band top and 5.04 eV below the conduction-band bottom. (+1/0) lies 0.91 eV above the valence-band top and 4.33 eV below the conduction-band bottom. (0/−1) lies 2.97 eV above the valence-band top and 2.26 eV below the conduction-band bottom. (−1/−2) lies 3.78 eV above the valence-band top and 1.46 eV below the conduction-band bottom.", "Counting from the valence-band top, the study from r²SCAN's energies, in the same gap, has (+2/+1) at 0.03 eV; (+1/0) at 0.99 eV; (0/−1) at 2.70 eV; (−1/−2) at 3.87 eV.", "At a charge of −2, it has 1 Ge at 1.80 Å and 2 Sr at 2.22 Å, and 2 O atoms have moved 0.7 to 0.8 Å away from it. At a charge of −1, with one unpaired electron and 90% of the atoms' spin on two O, it has 1 Ge at 1.95 Å, 1 O at 2.14 Å and 3 Sr at 2.47 to 2.61 Å. At a charge of 0, it has 1 O at 1.51 Å, and one O atom has moved 0.8 Å away from it. At a charge of +1, with one unpaired electron and 80% of the atoms' spin on two O, it has 1 O at 1.37 Å, and one O atom has moved 1.0 Å off its site. At a charge of +2, it has 2 O at 1.46 to 1.52 Å, and one O atom has moved 1.1 Å off its site.", "At a charge of +1, HSE06 leaves a force of 2.0 eV/Å, net of any in the perfect cell, on an atom, so that state might gain up to some tenths of an eV by relaxing.", "That near the valence-band top, and at so high a charge, (+2/+1) may not lie in the gap at all, given the error of the correction for the cell's size.", "In the study in r²SCAN, the last hole at a charge of +2 is bound hardly more deeply, if at all, than one that traps itself in the perfect crystal, which gains 0.73 eV with its self-interaction avoided. So it may belong or pass to the host, and that charge may not be stable. HSE06 often makes so wide a gap too narrow, by a few tenths of an eV or, in the widest, by over 2 eV, so levels may lie further from one edge or both than is given, and one just inside the true gap may be missed.", "The remaining notes are on the crystal's structure and ground state.", "The crystal lies 22 meV per atom above another structure of this formula, one from the Materials Project in space group Pna2_1."], "on_the_method": {"known_error": "This sort of defect wasn't checked systematically, but donors' levels deeper than 0.1 eV were 0.3 eV from measured ones on average, and anion vacancies' 0.5 eV."}}, "run_times": {"this_property": ["Our DFT code, r²SCAN single point (14 atoms, 45 k-points): 10 s on 4 vCPUs (AMD EPYC).", "Our DFT code, HSE06 single point with band energies (14 atoms, 3×3×3 k-mesh, bands at 2 k-points): 27 s on 16 vCPUs (AMD EPYC).", "Our DFT code, r²SCAN single point with band energies (14 atoms, 5×5×5 k-mesh, bands at 4 k-points): 11 s on 4 vCPUs (AMD EPYC).", "Our DFT code, r²SCAN DFPT Γ-point phonons, permittivity and Born charges with their ground state (14 atoms, 45 k-points, further k-points of its own for the field's response): 28 s on 16 vCPUs (AMD EPYC).", "pydefect, finite-size charge corrections, 19 runs: 2 to 4 s each on 4 vCPUs, summing to 48 s.", "Its runs, timed or not, include those on the perfect crystal, and the semilocal search for the defect's structures."]}}